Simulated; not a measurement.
{"formula": "Mg4Rh2In3", "space_group": "C2/m", "property": "electric field gradients and quadrupole couplings", "method": {"name": "r²SCAN", "program": "dft", "known_error": "In our tests on 74 crystals, 83 quadrupole couplings of various elements lay typically 10% from the measured ones, and within 25% four times in five, though small ones can be far off."}, "notes": ["The gradients are for atoms at rest. Vzz is the tensor's principal value of largest size. A coupling is the size of eQVzz/h, for the isotope's tabulated quadrupole moment Q (Stone, IAEA, INDC(NDS)-0833, 2021). A site's number counts its element's sites in the structure's order.", "Spin–orbit coupling is left out, which can move the gradients at and beside In. In our tests it moved some heavy elements' by next to nothing, and Bi's in Bi₂Se₃ by over half."], "caution": "Some of these results are doubtful; see the notes after them.", "structure": {"cell": {"a": 13.989, "b": 4.481, "c": 5.737, "beta": 101.17}, "sites": [["Mg", "4i", 0.2142, 0, 0.1774], ["Mg", "4i", 0.4174, 0, 0.6385], ["Rh", "4i", 0.3991, 0, 0.1021], ["In", "2a", 0, 0, 0], ["In", "4i", 0.1507, 0, 0.6669]], "relaxed_in": "r²SCAN", "starting_structure": "a calculated one from the Alexandria database"}, "values": {"sites": {"Mg1": {"Vzz_1e21_V_per_m2": -1.21, "asymmetry": 0.74, "isotope": "25Mg", "quadrupole_coupling_size_MHz": 5.8, "highest_NQR_line_MHz": 1.6}, "Mg2": {"Vzz_1e21_V_per_m2": -1.63, "asymmetry": 0.39, "isotope": "25Mg", "quadrupole_coupling_size_MHz": 7.86, "highest_NQR_line_MHz": 2.29}, "Rh": {"Vzz_1e21_V_per_m2": -2.99, "asymmetry": 0.81}, "In1": {"Vzz_1e21_V_per_m2": 21.2, "asymmetry": 0.8, "Vzz_axis": "at 84° to its shortest bond (to Rh)", "isotope": "115In", "quadrupole_coupling_size_MHz": 396, "highest_NQR_line_MHz": 62.4}, "In2": {"Vzz_1e21_V_per_m2": 20.9, "asymmetry": 0.51, "Vzz_axis": "at 82° to its shortest bond (to Rh)", "isotope": "115In", "quadrupole_coupling_size_MHz": 389, "highest_NQR_line_MHz": 63.5}}}, "ground_state": {"method": "r²SCAN", "program": "dft", "energy_above_hull_meV_per_atom": 17, "magnetic_order": "none"}, "notes_on_the_results": {"notes": ["By Löwdin's projections, In1's p orbital along the axis of Vzz holds 0.75 electrons, and the two across it 0.93 each on average; In2's p orbital along the axis of Vzz holds 0.82 electrons, and the two across it 1.05 each on average. These counts move charge from anions to cations, so they compare only between sites with like neighbours, and to about 0.03 electron. In our tests such counts followed large changes of a gradient, but not always those of about 10%.", "At Mg1, Mg2 and Rh, a coarser mesh of k-points may change the gradient by up to a quarter, or by 0.04 × 10²¹ V/m² where it is small.", "Where the asymmetry is near 1, Vzz's sign and axis say little."]}, "run_times": {"this_property": ["r²SCAN single point with electric field gradients, 2 runs (9 atoms): 19 s (1,152 k-points) and 35 s (2,400 k-points) on 16 vCPUs (AMD EPYC).", "r²SCAN single point (9 atoms, 540 k-points): 15 s on 16 vCPUs (AMD EPYC).", "Together these used 18 vCPU-minutes."]}}